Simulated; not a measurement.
{"material": "P4₂/nmc ZrO₂(001), distorted by relaxation, on Fm-3m HfN(100)", "what": "A dielectric film's permittivity, and the inverse capacitance of its ideal interface, calculated in r²SCAN+rVV10", "check_against_measurements": "The interface capacitance from this method failed its check against measurements, so it is only an ideal, abrupt interface's and shouldn't be taken for a real device's. On six measured capacitors it did worse than guessing, being about 60 m²/F too low for two of amorphous Al₂O₃, for which sapphire stood in, and from 7 too low to 9 too high for the others. The permittivities were far better than guessing, but also missed the bars that were set beforehand: the static one through a few crystals with soft modes, and the electronic one narrowly.", "cell": {"method": "Both lattices are from r²SCAN+rVV10 in VASP, and the electrode is strained to fit the film. This is the pair's smallest fit, whose faces needn't be those that would grow. The learned potential PET-MAD, with D3's dispersion, relaxed 32 placings and chose the endings and how the two lie. r²SCAN+rVV10 in our DFT code then relaxed the stack to 0.01 eV/Å, within any symmetry that it nearly had, and with the electrode's last 3 Å held where that potential left it. The DFT runs have no spin. It wasn't searched for unstable modes, and nothing tests whether the two would react.", "film": {"bulk_lattice_lengths_A": [3.596, 3.596, 5.201], "atoms": 108, "thickness_between_outer_atoms_A": 23.0, "plane_at_the_interface_before_relaxing": "4 O"}, "electrode": {"bulk_lattice_lengths_A": [4.514, 4.514, 4.514], "atoms": 50, "thickness_between_outer_atoms_A": 9.3, "plane_at_the_interface_before_relaxing": "5 Hf and 5 N", "strain_in_the_plane": "+0.8% and +0.8%"}, "shortest_distance_across": "2.04 Å, from the electrode's Hf to the film's O"}, "warnings": ["Some of these results are doubtful; see the notes after them."], "definitions": "The permittivity is along the film's normal. For a film of thickness t, 1/C per area is t/(ε ε₀) plus this one interface's inverse capacitance, and a capacitor's other interface adds its own. t counts from where the film would begin if all its atoms had the density of its middle, and each Å by which that plane is moved into the film adds 11.29/ε m²/F. A negative value only means that the film acts thinner than t. The added oxide thickness is the same quantity in Å of SiO₂. The electrode's imperfect screening is included. A small part of that, the Fermi level's rise within its bands, was worked out from its levels outside the program. Here t counts from 1.40 Å above the electrode's highest atom. Our DFT code's own output counts t from the input's dielectric_boundary, midway between the two sides, and lacks that small part, so it prints another value.", "with_relaxed_ions": {"method": "r²SCAN+rVV10, on 4×4 k-points with 0.15 eV of Gaussian smearing. A charged sheet over the film draws in 3×10¹² electrons per cm², and the values come from a straight line through the potential's change in the film. The ions relax in its field, at 0 K, with the film free along its normal and in shear but clamped in its plane. Constant forces cancel those that the first relaxation left.", "program": "Our DFT code (PAW, 500 eV)", "known_error": "The permittivity was a median of 4% from measurements at room temperature, on 39 crystals, but four of the five measured above 30 came out 18 to 110% too high. The inverse capacitance failed its check, and in trials on about 40 stacks a thicker film, a tighter relaxation or an electrode's finer k-mesh moved it by up to 0.8 m²/F, but for one that then fell into another structure.", "warnings": ["Some of these results are doubtful; see the notes after them."], "why_null": "The film is too thin or uneven for one permittivity, which varies by 6% in its middle.", "errors_from_the_lines_bend_and_any_leak_alone": {"permittivity": 1.0, "inverse_capacitance_m2_per_F": 0.4}, "static_permittivity": null, "inverse_interface_capacitance_m2_per_F": -0.4, "added_oxide_thickness_A": -0.1, "notes_on_the_results": {"warnings": ["The gate stack's results may be inaccurate because the permittivity varies by 5.5% near the middle of the film. Use a thicker film of one material."]}}, "with_frozen_ions": {"method": "r²SCAN+rVV10, on 4×4 k-points with 0.15 eV of Gaussian smearing. A charged sheet over the film draws in 3×10¹² electrons per cm², and the values come from a straight line through the potential's change in the film. The ions are frozen.", "program": "Our DFT code (PAW, 500 eV)", "known_error": "The permittivity was 5% too high on average, against 36 measured crystals. This inverse capacitance wasn't compared with measurements. A k-mesh twice as fine moved it by up to 0.3 m²/F on ten electrodes. VASP repeated it within 0.5 on five of the six stacks that had a value in both codes.", "warnings": ["Some of these results are doubtful; see the notes after them."], "errors_from_the_lines_bend_and_any_leak_alone": {"permittivity": 0.07, "inverse_capacitance_m2_per_F": 0.4}, "electronic_permittivity": 4.87, "inverse_interface_capacitance_m2_per_F": -0.9, "added_oxide_thickness_A": -0.3, "notes_on_the_results": {"warnings": ["The gate stack's results may be inaccurate because the permittivity varies by 1.3% near the middle of the film. Use a thicker film of one material."]}}, "bulk_crystal": {"method": "The dielectric response of the film's bulk crystal in r²SCAN+rVV10, along the film's normal, at 0 K and in a fixed cell", "program": "our DFT code", "known_error": "Against measurements, the electronic value was 5% too high on average (41 crystals). The static one was a median of 5% off (43), but up to 60% too high where a mode is soft, and over three times too high in rutile.", "warnings": ["Some of these results are doubtful; see the notes after them."], "pressure_at_this_lattice_GPa": -0.3, "static_permittivity": 18.1, "electronic_permittivity": 4.73, "notes_on_the_results": {"warnings": ["The static dielectric tensor may be off by 0.1% because a polar mode is soft. Rerun with .accuracy('high') and without any SCF tolerance, then compare the two tensors."]}}, "structure": {"about": "As relaxed above. The first 108 atoms are the film's.", "cell_in_the_plane_A": [[7.192, 0.0], [0.0, 7.192]], "symbols": "O Zr O O Zr O O Zr O O Zr O O Zr O O Zr O O Zr O O Zr O O Zr O O Zr O O Zr O O Zr O O Zr O O Zr O O Zr O O Zr O O Zr O O Zr O O Zr O O Zr O O Zr O O Zr O O Zr O O Zr O O Zr O O Zr O O Zr O O Zr O O Zr O O Zr O O Zr O O Zr O O Zr O O Zr O O Zr O O Zr O Hf N Hf N Hf N Hf N Hf N Hf N Hf N Hf N Hf N Hf N Hf N Hf N Hf N Hf N Hf N Hf N Hf N Hf N Hf N Hf N Hf N Hf N Hf N Hf N Hf N", "positions_A": "0.97 0.48 40.07; 1.14 2.32 39.15; 6.56 2.11 38.12; 1.03 0.07 37.44; 6.56 0.51 36.33; 6.81 2.31 35.35; 1.28 0.36 34.91; 1.52 2.18 33.95; -0.13 2.35 32.67; 1.65 0.53 32.33; -0.19 0.45 31.33; -0.36 2.10 30.01; 1.43 0.30 29.73; 1.50 2.15 28.69; -0.13 2.35 27.36; 1.68 0.56 27.10; -0.19 0.47 26.06; -0.37 2.11 24.74; 1.42 0.29 24.48; 1.48 2.16 23.44; -0.17 2.34 22.16; 1.71 0.61 21.85; -0.18 0.50 20.84; 6.94 2.16 19.66; 1.26 7.39 19.25; 0.81 2.07 17.94; 6.05 2.31 17.12; 1.32 4.08 40.07; 1.11 5.91 39.14; 6.48 5.36 38.42; 1.21 3.79 37.38; 6.46 3.96 36.62; 6.48 5.75 35.68; 1.46 4.14 34.69; 1.61 5.90 33.68; -0.34 6.23 33.02; 1.45 4.52 31.95; -0.29 3.97 31.04; -0.82 5.93 30.43; 0.97 4.15 29.28; 1.61 5.87 28.39; -0.38 6.42 27.82; 1.41 4.62 26.62; -0.30 3.96 25.75; -0.88 5.95 25.20; 0.94 4.17 23.98; 1.63 5.87 23.10; -0.36 6.44 22.59; 1.43 4.64 21.31; -0.31 3.97 20.52; 6.24 5.96 20.03; 0.76 4.23 18.62; 1.80 5.76 17.79; 7.03 6.46 17.21; 4.73 -0.12 40.05; 4.77 1.64 39.13; 2.90 1.77 38.38; 4.80 0.41 37.32; 2.87 0.37 36.59; 2.90 2.17 35.66; 5.07 0.52 34.65; 5.20 2.29 33.68; 3.25 2.65 33.01; 5.04 0.94 31.94; 3.31 0.37 31.03; 2.79 2.34 30.42; 4.56 0.55 29.27; 5.21 2.27 28.39; 3.21 2.82 27.81; 5.01 1.03 26.63; 3.29 0.36 25.75; 2.76 2.36 25.16; 4.52 0.55 23.99; 5.16 2.27 23.11; 3.17 2.84 22.46; 4.94 1.07 21.33; 3.22 0.45 20.39; 2.80 2.44 19.54; 4.62 0.64 18.66; 4.07 2.55 17.83; 2.52 0.91 17.18; 4.73 3.42 40.14; 4.66 5.19 39.23; 2.95 5.71 38.14; 4.62 3.83 37.51; 2.94 4.10 36.36; 3.22 5.90 35.36; 4.86 3.93 34.94; 5.11 5.75 33.96; 3.47 5.95 32.67; 5.25 4.12 32.34; 3.41 4.05 31.32; 3.23 5.70 30.00; 5.02 3.90 29.73; 5.10 5.75 28.69; 3.47 5.94 27.34; 5.27 4.15 27.11; 3.41 4.07 26.06; 3.22 5.69 24.70; 5.00 3.89 24.48; 5.09 5.76 23.43; 3.47 5.95 22.04; 5.27 4.17 21.88; 3.45 4.13 20.79; 3.24 5.79 19.42; 4.97 3.89 19.25; 5.27 5.97 18.29; 3.93 4.89 17.14; 4.26 5.04 6.19; 3.54 2.88 6.00; 3.54 2.88 8.35; 4.26 5.04 8.33; 4.25 5.04 10.58; 3.54 2.88 10.61; 3.55 2.89 12.86; 4.26 5.04 12.83; 4.25 5.02 15.08; 3.59 2.84 15.18; 5.70 2.16 6.19; 4.98 0.01 6.00; 4.97 0.00 8.35; 5.69 2.16 8.33; 5.69 2.16 10.57; 4.97 0.01 10.59; 4.97 7.19 12.83; 5.71 2.16 12.83; 5.74 2.18 15.10; 4.96 0.00 15.10; 1.38 3.60 6.19; 0.66 1.44 6.00; 0.66 1.44 8.35; 1.38 3.60 8.33; 1.39 3.60 10.60; 0.66 1.44 10.60; 0.67 1.45 12.84; 1.37 3.58 12.83; 1.44 3.63 15.03; 0.67 1.44 15.06; 2.82 0.72 6.19; 2.10 5.76 6.00; 2.10 5.76 8.35; 2.82 0.72 8.33; 2.82 0.72 10.58; 2.10 5.76 10.61; 2.09 5.75 12.88; 2.82 0.73 12.86; 2.81 0.71 15.17; 2.04 5.78 15.28; 7.13 6.48 6.19; 6.42 4.32 6.00; 6.41 4.32 8.35; 7.13 6.48 8.33; 7.13 6.48 10.57; 6.41 4.32 10.58; 6.43 4.32 12.82; 7.13 6.48 12.85; 7.07 6.46 15.13; 6.40 4.34 15.02"}, "notes_on_the_results": {"warnings": ["In the film's middle, bonds have changed by 0.30 Å rms and the spacing by +1.5%. So it is no longer quite the named crystal."]}, "run_times": ["structure search with the learned potential PET-MAD and D3 (158 atoms): 380 s on 16 vCPUs (AMD EPYC).", "r²SCAN+rVV10 relaxation of the stack in our DFT code (158 atoms): 1,482 s on 32 vCPUs (AMD EPYC).", "r²SCAN+rVV10 gating of the stack with frozen ions in our DFT code (158 atoms): 712 s on 32 vCPUs (AMD EPYC).", "r²SCAN+rVV10 gating of the stack with relaxed ions in our DFT code (158 atoms): 3,328 s on 60 vCPUs (Intel Xeon).", "r²SCAN+rVV10 dielectric response of the bulk crystal in our DFT code (6 atoms): 16 s on 16 vCPUs (AMD EPYC)."]}